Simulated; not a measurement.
{"property": "binding of a point defect to a dislocation", "host": "AlN", "host_structure": "wurtzite", "dislocation": "threading edge (a-type) dislocation", "burgers_vector": "1/3⟨11-20⟩, 3.11 Å long", "line": "[0001]", "glide_plane": "{1-100}", "form": "4 ring (rings as seen along the line)", "defect": "Al vacancy", "series": ["Substitutes for Al, and its vacancy, at the threading edge (a-type) dislocation (4 ring) in AlN, by defect", "Al vacancy at the dislocations of AlN, by dislocation"], "definition": "The defect's energy in the perfect crystal less that at its best place found at the core, each over the same cell without it, so that a positive value means attraction. The defect is defined by the atoms added and removed, and may take any shape. The main value has the Fermi level at the middle of each method's own gap, and on each side the charge that HSE06 makes stable there, among those found. The cores' own bands keep their filling.", "cell": "A periodic cell of 680 atoms, 10.0 Å long along the line, has two straight dislocations of opposite sign. Each lies 18 Å from the nearest other, and the cell was strained to cancel its mean stress, except along the line. One dislocation takes the defect.", "method": "Plane-wave PAW DFT in our DFT code, at 0 K, with no vibrations or spin–orbit coupling. Every run has a cutoff of 330 eV (the middle of its fade, and below the program's default for many elements) and Gaussian smearing of 0.01 eV. r²SCAN relaxed the structures, at its own lattice. The values in HSE06 and a dielectric-dependent r²SCAN hybrid (23.6% exact exchange, which is 1/ε∞ in r²SCAN) are single points on those. Each supercell's energy follows our DFT code's search for lower electronic states, magnetic ones included. The reference is a perfect supercell of 672 atoms with the same length along the line. Forces are under 0.02 eV/Å, at the k-point (¼, ¼, ¼). Charged cells have Kumagai and Oba's correction, with r²SCAN's static permittivity (a mean of 8.2), and the two cells are aligned by the potential at the atoms farthest from the cores. A charge counts only where our own test finds its carriers bound to the defect, and not spread through the cell or along a core. A carrier that only a hybrid's own relaxation would trap is missed.", "search": "At the core the learned potential PET-MAD made 63 relaxations, from unlike sites and from random leaps. At each charge of the main search another learned potential relaxed 43 starts. In 200 more in all, a neighbour had filled the vacancy. DFT relaxed 30 structures: the lowest of those and some sites picked for their strain or bonding, and at other charges its own lowest and some with a bond opened. The perfect crystal was searched likewise, with 12 in DFT.", "known_errors": "This kind of calculation missed its small check against measurements. In Si, r²SCAN binds neutral O 44% and neutral B 90% more strongly than measured, and neutral Au 53% more weakly, though measurements average over sites. A weaker check of sites, mostly against images of nitride alloys, passed with 9 of 10: in eight cases in GaN, AlN and diamond (four from one experiment) r²SCAN puts the solute on the observed side of the core, as its size alone would, and in GaN it picks the dislocation that gathers more Al, but not the one that gathers more Mg. Binding energies in other hosts, and the charge levels, are unchecked. In 15 repeats, a cell with 1.8 times the atoms changed r²SCAN's binding by 0.025 eV (3%) on average, and by up to 0.08 eV (20%) for a charged dopant in GaAs. In 5, a longer line changed it by 0.016 eV (1%) on average. In 29 random cases, two searches from different seeds, one twice as wide and neither with exchanges of atoms, gave main values within 0.05 eV in 25. For a vacancy and an interstitial in SiC they differed by 0.6 and 0.7 eV (19 and 66%). In 6 cases the energy at some charge differed by over 0.1 eV, so the other charges and the levels are less sure. On 67 bindings in 14 semiconductors, r²SCAN in VASP differed by 0.024 eV (2%) on average, and at most by 0.18 eV (43%), for Cu in InP. That leaves out five in which VASP ended in another spin state, and those in which it gave no value. In 58 tests of r²SCAN, PBEsol and RPBE on small cells, these settings gave forces within 0.5% of those at 600 eV with the default cores.", "charge": {"at_the_core": -1, "in_the_perfect_crystal": -2}, "binding_energy_eV": {"r²SCAN": 4.42, "HSE06": 4.89, "dielectric-dependent r²SCAN hybrid": 4.64}, "agreement": "All find attraction. They span 0.47 eV, or 10% of their mean size.", "by_charge": {"+3": {"r²SCAN at the core": "changes the other dislocation's bonds, probably by passing carriers to it", "r²SCAN in the perfect crystal": "1 N + 3 Al at 2.02–2.40 Å from the defect's middle, 0.0 μB"}, "+2": {"r²SCAN at the core": "2 Al + 2 N at 1.88–2.21 Å from the defect's middle, 1.0 μB", "r²SCAN in the perfect crystal": "3 Al + 1 N at 2.01–2.06 Å from the defect's middle, 1.0 μB, and metastable, as freeing carriers to a band gains 0.62 eV"}, "+1": {"r²SCAN at the core": "2 Al + 1 N at 1.69–2.01 Å from the defect's middle, 0.0 μB", "r²SCAN in the perfect crystal": "4 N at 2.14–2.15 Å from the defect's middle, 0.0 μB", "binding_eV": {"r²SCAN": 6.03, "HSE06": 6.37}}, "0": {"r²SCAN at the core": "2 N + 1 Al at 1.44–1.98 Å from the defect's middle, 1.0 μB", "r²SCAN in the perfect crystal": "4 N at 2.07–2.10 Å from the defect's middle, 3.0 μB", "binding_eV": {"r²SCAN": 4.7}}, "−1": {"r²SCAN at the core": "2 N + 1 Al at 1.43–1.94 Å from the defect's middle, 0.0 μB", "r²SCAN in the perfect crystal": "4 N at 2.07–2.12 Å from the defect's middle, 2.0 μB", "binding_eV": {"r²SCAN": 4.98, "HSE06": 5.34}}, "−2": {"r²SCAN at the core": "2 N + 1 Al at 1.67–2.11 Å from the defect's middle, 1.0 μB", "r²SCAN in the perfect crystal": "4 N at 2.10 Å from the defect's middle, 1.0 μB", "binding_eV": {"r²SCAN": 4.65, "HSE06": 4.66}}, "−3": {"r²SCAN at the core": "2 N + 1 Al at 1.79–2.17 Å from the defect's middle, 0.0 μB", "r²SCAN in the perfect crystal": "4 N at 2.14–2.17 Å from the defect's middle, 0.0 μB", "binding_eV": {"r²SCAN": 4.07, "HSE06": 4.07}}}, "charge_levels": {"about": "Transitions between the charges that count, in eV above the perfect crystal's valence edge, so with no shallow, hydrogen-like ones. HSE06 has only the charges that r²SCAN makes stable in or near its gap, at the core or in the crystal. The core's are given only within the window in which the clean core stays neutral, as judged by the clean array's bands and by opening a bond to trap two carriers, with like trials of one. Here it's narrowed by a deeper trap, which separate runs found by relaxing a guest's charged form without the guest.", "r²SCAN": {"crystal's_gap": 4.91, "in_the_perfect_crystal": {"+3/+1": 0.05, "+1/0": 0.36, "0/−1": 1.51, "−1/−2": 1.9, "−2/−3": 2.48}, "window": [0.56, 3.09], "at_the_core": {"+2/+1": 1.02, "+1/−1": 1.46, "−1/−2": 2.22, "−2/−3": 3.06}, "binding_eV_with_the_Fermi_level_at_the_window's_ends": [6.29, 4.07]}, "HSE06": {"crystal's_gap": 5.59, "in_the_perfect_crystal": {"+3/+1": 0.89, "+1/0": 1.02, "0/−1": 2.05, "−1/−2": 2.35, "−2/−3": 2.93}, "window": [0.63, 3.72], "at_the_core": {"+2/+1": 1.67, "+1/−1": 2.05, "−1/−2": 3.03, "−2/−3": 3.53}, "binding_eV_with_the_Fermi_level_at_the_window's_ends": [6.89, 4.07]}}, "by_place": {"about": "r²SCAN's binding at each unlike place that it relaxed, with the charge −3 there and in the perfect crystal. It leaves out 2 where the defect didn't hold that charge or the other dislocation changed, which may be lower. A vacancy that hopped has no volume here.", "columns": ["x from the core's middle (Å)", "y", "the clean site's volume (% over the crystal's)", "nearest atoms", "binding (eV)"], "rows": [[1.2, -1.4, null, "2 N + 1 Al at 1.79–2.17 Å from the defect's middle", 4.07], [1.2, -1.4, -0.8, "2 N + 1 Al at 1.79–2.17 Å from the defect's middle", 4.07], [-1.8, 1.5, 12.4, "3 N at 2.17–2.69 Å from the defect's middle", 3.8], [0.0, 0.2, 8.5, "5 N + 1 Al at 2.23–2.67 Å from the defect's middle", 2.66], [13.2, -0.7, -1.1, "4 N at 2.11–2.18 Å from the defect's middle", 0.06, "between the dislocations"]]}, "structures_in_r²SCAN": {"about": "Of the main states. Atoms are given in Å from the middle of the defect, with z along the line, and at the core y normal to {1-100}. The crystal's nearest neighbours are 1.89 Å apart.", "clean_core": {"period_ang": 4.98, "in_4.98_ang_of_line": {"rings_of_3_4_5_or_7_atoms": {"4": 2}, "atoms_without_their_four_usual_neighbours": {"Al bonded to 5 N": 1, "N bonded to 5 Al": 1}}, "shortest_and_longest_bonds_ang": {"Al–N": [1.82, 2.23]}, "least_and_greatest_bond_angle_deg": [71, 149]}, "at_the_core": {"ang_from_the_core's_middle": 1.9, "side": "the extra half-plane's (compressed)", "clean_site's_Voronoi_volume_percent_over_the_crystal's": -0.8, "clean_site's_neighbours": {"N": 4}, "electron's_potential_energy_at_the_clean_site_over_the_far_atoms'_eV": -0.41, "nearest_atoms": "2 N + 1 Al at 1.43–1.94 Å from the defect's middle", "ang_off_its_site": 0.17, "host_atoms_that_moved_over_0.3_bonds": 3, "moment_added_to_the_cell_muB": 0.0, "charge_correction_eV": 0.05, "atoms": ["N -0.52 -0.99 -0.89", "N 1.13 -0.96 -0.89", "Al -1.92 0.22 -0.21", "Al 2.54 0.25 -0.21", "N -1.46 1.98 -0.78", "N 0.27 0.30 2.59", "N -2.23 0.19 1.63", "Al -1.06 -0.98 2.38", "Al 0.34 2.78 -0.22", "Al -1.06 -2.71 -0.20", "Al 1.64 -0.89 2.37", "N 2.15 2.02 -0.78", "Al -0.99 -0.93 -2.81", "Al -1.17 1.69 2.35", "Al 1.65 -2.68 -0.19", "N 2.85 0.24 1.63", "N 0.38 2.81 1.70", "Al 1.58 -0.88 -2.81", "N -1.11 -2.69 1.66"]}, "in_the_perfect_crystal": {"nearest_atoms": "4 N at 2.10 Å from the defect's middle", "ang_off_its_site": 0.0, "host_atoms_that_moved_over_0.3_bonds": 0, "moment_added_to_the_cell_muB": 1.0, "charge_correction_eV": 0.26, "atoms": ["N 0.00 0.00 2.10", "N 1.73 -1.00 -0.64", "N -1.73 -1.00 -0.64", "N 0.00 2.00 -0.64", "Al 1.54 -0.89 -2.44", "Al -1.54 -0.89 -2.44", "Al 0.00 1.77 -2.44", "Al 1.58 -0.91 2.43", "Al -1.58 -0.91 2.43", "Al 0.00 1.83 2.43", "Al -1.55 -2.67 -0.03", "Al 1.55 -2.67 -0.03", "Al 3.09 -0.01 -0.03", "Al -3.09 -0.01 -0.03", "Al 1.54 2.68 -0.03", "Al -1.54 2.68 -0.03", "N 0.00 0.00 -3.11"]}}, "run_times": ["r²SCAN relaxation of the host alone in the dipole's cell, with a search for lower electronic states, in our DFT code (680 atoms): 462 s on 16 vCPUs (AMD EPYC).", "a search of a defect's sites and shapes, with the learned potential PET-MAD, 2 runs (672 to 680 atoms): 187 to 552 s each on 16 vCPUs (AMD EPYC).", "r²SCAN relaxation of the defect in the dipole's cell, with a search for lower electronic states, in our DFT code, 18 runs (679 atoms): 665 to 4,891 s each on 16 vCPUs (AMD EPYC, Intel Xeon).", "relaxations with a learned potential, and not DFT, 27 runs (671 to 679 atoms): 5 to 28 s each on one shared H100.", "r²SCAN relaxation of the defect in the dipole's cell, with a search for lower electronic states, in our DFT code, 11 runs (679 atoms): 30 to 212 s each on one H100.", "r²SCAN relaxation of the defect in the dipole's cell, with a search for lower electronic states, in our DFT code, which lacked memory, which ended unfinished: 1,441 s on 16 vCPUs (AMD EPYC).", "r²SCAN relaxation of the defect in the dipole's cell, with a search for lower electronic states, in our DFT code (679 atoms): 2,903 s on 32 vCPUs (AMD EPYC).", "HSE06 single point of the defect in the dipole's cell, with a search for lower electronic states, in our DFT code, 5 runs (679 atoms): 40 to 47 s each on one H100.", "HSE06 single point of the host alone in the dipole's cell, with a search for lower electronic states, in our DFT code (680 atoms): 38 s on one H200.", "r²SCAN relaxation of carriers that the clean core traps, in the dipole's cell, with a search for lower electronic states, in our DFT code, 4 runs (680 atoms): 784 to 5,592 s each on 16 vCPUs (AMD EPYC, Intel Xeon).", "r²SCAN relaxation of the host after the guest has left, in the dipole's cell, with a search for lower electronic states, in our DFT code (680 atoms): 2,333 s on 16 vCPUs (Intel Xeon).", "HSE06 single point of carriers that the clean core traps, in the dipole's cell, with a search for lower electronic states, in our DFT code (680 atoms): 1,411 s on 32 vCPUs (Intel Xeon).", "HSE06 single point of the host after the guest has left, in the dipole's cell, with a search for lower electronic states, in our DFT code (680 atoms): 1,830 s on 32 vCPUs (Intel Xeon).", "dielectric-dependent r²SCAN hybrid single point of the defect in the dipole's cell, with a search for lower electronic states, in our DFT code (679 atoms): 55 s on one H100.", "dielectric-dependent r²SCAN hybrid single point of the host alone in the dipole's cell, with a search for lower electronic states, in our DFT code (680 atoms): 60 s on one H200.", "r²SCAN relaxation of the host alone in the perfect supercell, with a search for lower electronic states, in our DFT code (672 atoms): 371 s on 16 vCPUs (AMD EPYC).", "r²SCAN relaxation of the defect in the perfect supercell, with a search for lower electronic states, in our DFT code, 5 runs (671 atoms): 831 to 8,396 s each on 16 vCPUs (AMD EPYC, Intel Xeon).", "r²SCAN relaxation of the defect in the perfect supercell, with a search for lower electronic states, in our DFT code, 7 runs (671 atoms): 23 to 134 s each on one H100.", "HSE06 single point of the defect in the perfect supercell, with a search for lower electronic states, in our DFT code, 6 runs (671 atoms): 39 to 67 s each on one H100.", "HSE06 single point of the host alone in the perfect supercell, with a search for lower electronic states, in our DFT code (672 atoms): 45 s on one H200.", "dielectric-dependent r²SCAN hybrid single point of the defect in the perfect supercell, with a search for lower electronic states, in our DFT code (671 atoms): 60 s on one H100.", "dielectric-dependent r²SCAN hybrid single point of the host alone in the perfect supercell, with a search for lower electronic states, in our DFT code (672 atoms): 54 s on one H200."]}